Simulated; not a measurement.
{"formula": "Ba2Co2PaO6", "space_group": "R-3m", "property": "band gap and magnetic moments under pressure", "method": {"name": "r²SCAN+U (U = 2.3 eV on Co), from cells of slightly less and more volume with the shape and atoms relaxed, at 0 K", "program": "dft", "known_error": "In our tests of r²SCAN on nine mostly stiff crystals without moments, the gap's dE/d ln V was on average 1.0 eV from the measured one and its dE/dP 7 meV per GPa, though a soft crystal's error per GPa can be many times that, and those tests say nothing of a magnet's slopes."}, "notes": ["The slopes leave out spin–orbit coupling, which can change them.", "The remaining notes are on the crystal's structure and ground state.", "Few compounds of Pa have been made, so a missing competing phase is likelier than usual.", "In our tests on oxides, the gap in r²SCAN with a U missed measured ones by 0.5 eV on average, and was about as often too wide as too narrow.", "r²SCAN+U can choose the wrong magnetic order, or give one to a crystal that really has none."], "caution": "Some of these results are doubtful; see the notes after them.", "structure": {"cell": {"a": 6.154, "c": 16.856}, "sites": [["Ba", "6c", 0, 0, 0.2178], ["Co", "6c", 0, 0, 0.4309], ["Pa", "3a", 0, 0, 0], ["O", "18h", 0.1559, 0.8441, 0.0829]], "relaxed_in": "r²SCAN+U (U = 2.3 eV on Co)", "starting_structure": "a calculated one from the Alexandria database"}, "values": {"gap_slope_with_pressure_meV_per_GPa": -0.6, "gap_slope_with_log_volume_eV": 0.05, "least_direct_gap_slope_with_log_volume_eV": 0.34, "log_moment_slope_with_log_volume": 0.22, "hydrostatic_bulk_modulus_GPa": 90.5}, "ground_state": {"method": "r²SCAN+U", "program": "dft", "energy_above_hull_meV_per_atom": 159, "band_gap_eV": 2.22, "band_gap_with_spin_orbit_eV": 2.2, "magnetic_order": "antiferromagnetic"}, "notes_on_the_results": {"notes": ["With 2% less and more volume (steps of 0.02 in ln V), and the shape and atoms relaxed, in the same magnetic order, the pressure changes by +1.87 and −1.75 GPa, which is a bulk modulus of 90.5 GPa. Each 1% of volume changes a by 0.22% and c by 0.56%.", "The r²SCAN+U gap changes by 0 meV when squeezed and by +2 meV when stretched, so dE/d ln V is 0.05 eV and dE/dP is −0.6 meV per GPa. The two sides differ, so that slope is rough.", "The least direct gap changes by −9 meV when squeezed and by +5 meV when stretched, so its dE/d ln V is 0.34 eV and its dE/dP is −3.8 meV per GPa. The two sides differ, so that slope is rough.", "The integral of the spin density's size, which is 0.47 μB per atom, changes by −0.43% when squeezed and by +0.46% when stretched, so d ln m/d ln V is 0.22.", "A small strain leads to a lower energy, so the structure may be unstable, and these results are for it with its symmetry kept.", "A slope of under 1 eV in the volume is within the method's error, so even its sign is unsure.", "The remaining notes are on the crystal's structure and ground state.", "The lowest calculated mixture of competing phases rests on the fitted energy of Co, with which that metal's compounds are usually off by 0.1 eV for each of its atoms, and seldom by over 0.3. Alloys and other metal-rich compounds of Co are left out in r²SCAN+U, and one of them might lower the mixture."]}, "run_times": {"this_property": ["r²SCAN+U relaxation in a fixed cell, 5 runs (22 atoms, 108 k-points, spin-polarised): from 46 s (2 steps) to 3.0 min (6 steps) on 16 vCPUs, summing to 9.9 min.", "r²SCAN+U single point with band energies, 3 runs (22 atoms, 108 k-points, bands at 17 k-points, spin-polarised): 37 to 58 s each on 16 vCPUs (Intel Xeon), summing to 2.4 min.", "Together these used 3.3 vCPU-hours."]}}